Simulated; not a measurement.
{"formula": "Ca2W2N5", "space_group": "C2/m", "property": "dilute substitutional solute", "of": {"solute": "Al"}, "method": {"name": "r²SCAN supercell, relaxed in a fixed cell and corrected for its strain", "program": "dft", "known_error": "In pure non-magnetic metals, plain r²SCAN missed 22 measured heats of solution by 0.13 eV on average and up to 0.5, 32 changes of volume by 0.6 Å³ and up to 3.8, with transition metals' the worst, and 18 bindings with a vacancy by 0.07 eV and up to 0.2, and all three heats at saturation were 0.3 to 0.7 eV too high; no compound was checked."}, "notes": ["One atom of Al took the place of one of W or Ca or N in a supercell of 54 atoms that repeats every 9.5 Å, and the atoms were relaxed in the fixed cell. Each of five unlike sites was calculated.", "An element's sites are numbered in the order in which the structure lists them.", "The values leave out spin–orbit coupling."], "structure": {"cell": {"a": 12.328, "b": 3.692, "c": 5.834, "beta": 99.97}, "sites": [["Ca", "4i", 0.4243, 0, 0.6902], ["W", "4i", 0.1456, 0, 0.8934], ["N", "2a", 0, 0, 0], ["N", "4i", 0.1132, 0, 0.5854], ["N", "4i", 0.3205, 0, 0.9852]], "relaxed_in": "r²SCAN", "starting_structure": "a calculated one from the Alexandria database"}, "values": {"heat_of_solution_from_its_element_eV": null, "heat_of_solution_at_saturation_eV": null, "change_of_volume_Å3_per_solute_atom": null}, "ground_state": {"method": "r²SCAN", "program": "dft", "energy_above_hull_meV_per_atom": 66, "magnetic_order": "none"}, "notes_on_the_results": {"notes": ["With the Al on W, a check fails. Of the 19 atoms over 5.2 Å away, it moves 1 by more than the 0.5 Å that is allowed. The largest such move is Ca's 0.68 Å, so the supercell may be too small for it, or the crystal unstable. It seems to shift the Fermi level of so small a supercell, which can make its energy far too high. So the numbers below are only as calculated, and none counts as a value.", "Its heat of solution on W is −2.05 eV, counted from fcc Al (space group Fm-3m), so dissolving it gives off heat. By these energies the host lies above a mixture of other phases, and so can't grow in equilibrium. The conditions that those would set stand in for its growth, and of them the one that needs the least of its gas is taken, with a chemical potential, counted from the element at 0 K, of −0.99 eV for W, in equilibrium with solid W₂N₃ from the Materials Project, solid Ca₃W₂N₆ (structure by analogy) and solid CaWN₂ from our own calculations. Those conditions are richer in its gas than 1 bar at 1000 K, so that limit isn't kept here. The heat would be −1.07 eV on Ca, 2.68 eV on N3, 4.52 eV on N1 and 4.57 eV on N2. At saturation the heat on W is 0.93 eV, with chemical potentials, counted from the elements at 0 K, of −2.98 eV for Al and −0.99 eV for W, in equilibrium with solid W₂N₃ from the Materials Project, solid Ca₃W₂N₆ (structure by analogy), solid AlN from the Materials Project and solid CaWN₂ from our own calculations. That heat depends on how stable solid Ca₃W₂N₆ and solid CaWN₂ really are, for which only a predicted structure was used. The higher the heat at saturation, the less dissolves. The host lies 66 meV per atom above its competing phases of other formulas, and is taken as level with them for the chemical potentials, which is a convention: setting them by the host and some of those phases could move a heat by many times that much.", "With the Al on W, relaxing moves the nearest atoms: 4 N by between 0.17 Å inwards and 0.23 Å outwards. The Al ends 0.27 Å off the site, and as nearest neighbours has 4 N at 1.80 to 1.93 Å. By the cell's stress and the host's bulk modulus, each atom of Al would shrink the crystal by 10.7 Å³, or 74% of a mean atom's volume. For the fixed cell's strain, 0.06 eV has been taken off its energy there. For a large misfit, larger cells changed the heats by up to 0.2 eV in our three tests, and may change them by more. The Al itself has next to no moment. The cell has a net moment of 0.98 μB. The host's largest moments, up to 0.10 μB, are on 2 W at 5.4 Å from the solute's site. The heat is that of this magnetic state, though a real metal may screen such moments, and the functional may overstate them.", "On Ca the Al would change the volume by −10.2 Å³, ends 1.39 Å off the site, and has 4 N at 1.90 to 1.95 Å. On N1 it would change the volume by +9.2 Å³, and has 2 W at 2.58 Å, 4 N at 2.94 Å and 4 Ca at 3.08 Å.", "With the Al on N3, a check fails. Of the 19 atoms over 5.2 Å away, it moves 2 by more than the 0.5 Å that is allowed. The largest such move is Ca's 1.38 Å, so the supercell may be too small for it, or the crystal unstable. With the Al on N2, a check fails. Of the 15 atoms over 5.1 Å away, it moves 3 by more than the 0.5 Å that is allowed. The largest such move is Ca's 1.20 Å, so the supercell may be too small for it, or the crystal unstable. That bears only on a much dearer site's figure.", "No site between the atoms was calculated. Each cell was relaxed again after the Al had been pushed 0.3 Å off its place, so that no symmetry could hold it. That gained no more than 0.02 eV. A lower form may still have been missed. Zero-point motion and the entropy of vibrations are left out."]}, "run_times": {"this_property": ["Choice of a supercell: 2 s on 16 vCPUs (AMD EPYC).", "r²SCAN single point, 13 runs: from 13 s (9 atoms, 1,080 k-points) to 5.7 min (54 atoms, 180 k-points, spin-polarised) on 16 vCPUs (Intel Xeon), summing to 27 min.", "r²SCAN relaxation in a fixed cell, 20 runs (54 atoms, 24 k-points): from 39 s (7 steps) to 12 min (spin-polarised, 39 steps) on 16 vCPUs, summing to 51 min.", "Together these used 21 vCPU-hours.", "Its runs, timed or not, include those on the perfect crystal, but not any shared ones behind its elements' energies and its competing phases."]}}